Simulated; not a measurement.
{"formula": "SrBiO2(NO3)", "space_group": "Cm", "property": "band gap under pressure", "method": {"name": "r²SCAN, from cells of slightly less and more volume with the shape and atoms relaxed, at 0 K", "program": "dft", "known_error": "In our tests of r²SCAN on nine mostly stiff crystals without moments, the gap's dE/d ln V was on average 1.0 eV from the measured one and its dE/dP 7 meV per GPa, though a soft crystal's error per GPa can be many times that."}, "notes": ["The slopes leave out spin–orbit coupling, which can change them."], "caution": "The crystal's structure or ground state is in some doubt; see the notes after the results.", "values": {"gap_slope_with_pressure_meV_per_GPa": -80.1, "gap_slope_with_log_volume_eV": 3.75, "least_direct_gap_slope_with_log_volume_eV": 3.29, "hydrostatic_bulk_modulus_GPa": 46.9}, "structure": {"cell": {"a": 5.688, "b": 14.469, "c": 5.83, "beta": 89.49}, "sites": [["Sr", "4b", 0, 0.1569, 0], ["Bi", "4b", -0.0013, 0.3187, 0.5029], ["N", "2a", 0.4791, 0, 0.9708], ["N", "2a", 0.9818, 0, 0.4744], ["O", "2a", 0.2828, 0, 0.8747], ["O", "2a", 1.0501, 0, 0.2674], ["O", "4b", 0.075, 0.4246, 1.0183], ["O", "4b", 0.2474, 0.2484, 0.2722], ["O", "4b", 0.2476, 0.2493, 0.7328], ["O", "4b", 0.4477, 0.4249, 0.5736]], "relaxed_in": "r²SCAN", "starting_structure": "a calculated one from the Materials Project"}, "ground_state": {"method": "r²SCAN", "program": "dft", "energy_above_hull_meV_per_atom": 0, "band_gap_eV": 2.37, "band_gap_with_spin_orbit_eV": 2.39, "magnetic_order": "none"}, "notes_on_the_results": {"notes": ["With 2% less and more volume (steps of 0.02 in ln V), and the shape and atoms relaxed, the pressure changes by +0.98 and −0.89 GPa, which is a bulk modulus of 46.9 GPa. Each 1% of volume changes a by 0.24%, b by 0.52% and c by 0.24%, and the angles too.", "The r²SCAN gap changes by −75 meV when squeezed and by +75 meV when stretched, so dE/d ln V is 3.75 eV and dE/dP is −80.1 meV per GPa.", "The least direct gap changes by −69 meV when squeezed and by +62 meV when stretched, so its dE/d ln V is 3.29 eV and its dE/dP is −70.1 meV per GPa.", "The remaining notes are on the crystal's structure and ground state.", "The crystal's relaxation moved far from the starting structure.", "Learned potentials relaxed some other structures of this formula and put them higher, and DFT didn't calculate them, so one may still be lower.", "Without spin–orbit coupling, a wide gap in r²SCAN of an oxide of Bi is typically within about 10% of the measured edge of absorption."]}, "run_times": {"this_property": ["r²SCAN relaxation in a fixed cell, 7 runs (16 atoms, 160 k-points): from 24 s (4 steps) to 53 s (6 steps) on 16 vCPUs (AMD EPYC), summing to 4.0 min.", "r²SCAN single point with band energies, 2 runs (16 atoms, 36 k-points, bands at 48 k-points): 20 s each on 4 vCPUs (AMD EPYC).", "r²SCAN single point with band energies (16 atoms, 36 k-points, bands at 48 k-points): 11 s on 16 vCPUs (AMD EPYC).", "Together these used 69 vCPU-minutes."]}}